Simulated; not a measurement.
{"formula": "WMo2Al8", "space_group": "C2/m", "property": "optical response and colour of a metal", "method": {"name": "r²SCAN", "program": "dft", "known_error": "In our tests on 21 metals, its reflectance near 633 nm missed the measured one by 4 percentage points in the median, but by 19 to 28 in copper, TiN and AuAl₂, and in an earlier test by 38 in VN."}, "notes": ["The spectrum is that of independent particles, without local fields or spin–orbit coupling. The free electrons' damping isn't calculated, but taken as 0.1 eV. The transitions between bands are smeared by 0.1 eV, and their lifetimes, which would smooth peaks and dips, are left out.", "A reflectance is a flat surface's at normal incidence, and the colour is that of its mirror reflection in daylight. They and ε are means over polarisations. The film is free-standing and has that mean ε, and the sunlight is AM1.5G. The sphere is far smaller than the wavelength, and a value for a range is a mean over photon energy."], "caution": "The crystal's structure or ground state is in some doubt; see the notes after the results.", "values": {"unscreened_plasma_energy_of_free_electrons_eV": null, "polarisation_of_plasmon_and_onset": "none, as they are those of the mean ε", "lowest_plasmon_eV": null, "interband_onset_eV": null, "reflectance_percent": {"450 nm": 51, "550 nm": 51, "633 nm": 49, "650 nm": 49}, "permittivity_at_633_nm": {"ε1": 26, "ε2": 16}, "interband_ε2": {"0.5 eV": 4.6, "0.75 eV": 6.6, "1 eV": 8.4, "1.25 eV": 11, "1.5 eV": 13, "2 eV": 17, "3 eV": 20, "5 eV": 17}, "colour_CIELAB": {"L*": 77, "a*": -2, "b*": 0, "C*": 2}, "sunlight_absorbed_by_an_opaque_piece_percent": 51, "daylight_through_a_10_nm_film_percent": 18, "width_of_hyperbolic_range_eV": 0.0, "absorption_of_a_small_sphere_in_water_um2_per_um3": {"400 to 700 nm": 6.0, "700 to 1350 nm": 1.7}, "mean_interband_ε2_from_800_to_2500_nm": 8.9}, "structure": {"cell": {"a": 9.154, "b": 3.639, "c": 10.026, "beta": 100.98}, "sites": [["W", "2a", 0, 0, 0], ["Mo", "4i", 0.0953, 0, 0.6592], ["Al", "4i", 0.1859, 0, 0.2768], ["Al", "4i", 0.2726, 0, 0.9103], ["Al", "4i", 0.3679, 0, 0.5419], ["Al", "4i", 0.4609, 0, 0.1807]], "relaxed_in": "r²SCAN", "starting_structure": "a calculated one from the Open Quantum Materials Database"}, "ground_state": {"method": "r²SCAN", "program": "dft", "energy_above_hull_meV_per_atom": 1, "magnetic_order": "none"}, "notes_on_the_results": {"notes": ["In this method it is a semimetal, whose few free carriers depend on how the Fermi level is smeared. Their plasma energy comes out about 0.8 eV (0.9 at 48° from c, 0.8 at 37° from a and 0.6 along b), which is too rough to count as a value, and the plasmon gets none either.", "Up to 8 eV, the mean ε₂ of the transitions between bands has local peaks of 24 at 2.6 eV and 24 at 3.4 eV. It is already over 1 at 0.3 eV, the lowest energy that is looked at, so no onset is given.", "At 633 nm, depending on the polarisation, the reflectance runs from 46 to 55%, a contrast of 9 points.", "The absorption of a small sphere of it in water has no strong, clear peak between 0.5 and 5 eV, but rises to 31 μm² per μm³ by 5 eV. The sphere's plasmon needs ε₁ near −3.5 and a small ε₂.", "From 4.39 eV to 5.38 eV, ε₁ is negative for one polarisation and positive for another. But to count as hyperbolic it has to be larger in size than ε₂ in both, and no such range is 0.05 eV wide. Within that stretch it comes nearest at 5.04 eV, where ε is −5.1 + 18i at 16° from c and 2.5 + 14i at 27° from a.", "The remaining notes are on the crystal's structure and ground state.", "The ground state's bands, in r²SCAN, touch or overlap only slightly, and that functional can close a real gap."]}, "run_times": {"this_property": ["r²SCAN single point with independent-particle optics (11 atoms, 384 k-points, 66 empty bands): 4.4 min on 16 vCPUs (AMD EPYC)."]}}